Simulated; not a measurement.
{"formula": "CrNiIr6", "space_group": "P4/mmm", "property": "magnetic ground state among collinear orders", "method": {"name": "r²SCAN", "program": "dft", "known_error": "On metals of V to Ni other than oxides and halides in our tests, it told rightly whether a magnet has a net moment or is an antiferromagnet in 82 of 96, made strong magnets' net moments 14% too large on average, and gave moments to 13 of 22 that have no magnetic order. Its competing phases and elements may have used any of our builds. Put on one zero, their energies agreed within 0.13 meV per atom in nine of ten, but about one magnetic run in fifty ended in another state."}, "notes": ["The moments are spins alone, and a site's is that within a sphere whose radius is about 0.4 of its atom's shortest bond.", "A label such as Ir1 counts that element's sites, in the structure's order.", "The values with spin–orbit coupling rest on a further run, with no atom moved and the spins started along c. All the others leave it out.", "Moments that are too large can reverse the polarisation's sign, as they do in iron.", "r²SCAN puts the magnetic metals Cr, Fe and Co too low in energy beside many of their compounds, so one that has been made can seem unstable, most of all where that element is among its competing phases.", "In our tests r²SCAN made most magnetic metals' net moments too large, a few by over half. A weak moment can be several times too large, and even a large one may not be real."], "caution": "Some of these results are doubtful; see the notes after them.", "values": {"magnetic_order": "ferrimagnetic", "kind_of_order_is_decided_in_this_method": true, "net_moment_μB_per_formula_unit": 0.8, "magnetisation_T": 0.086, "site_moments_μB": {"Cr": -2.26, "Ni": 0.92, "Ir1": 0.36, "Ir2": 0.38}, "spin_polarisation_at_fermi_level_percent": -28, "with_spin_orbit": {"sizes_of_spin_moments_μB": {"Cr": 2.24, "Ni": 0.86, "Ir": 0.35}, "net_spin_moment_μB_per_formula_unit": 0.66}, "without_it_on_the_same_k_points": {"sizes_of_spin_moments_μB": {"Cr": 2.25, "Ni": 0.93, "Ir": 0.38}, "net_spin_moment_μB_per_formula_unit": 0.87}, "list_of_orders": [{"order": "the ground state's order (spins opposed in none of the Cr–Cr pairs at 3.79 Å, all of the Cr–Ni pairs at 3.80 Å and none of the Cr–Cr pairs at 5.37 Å)", "energy_meV_per_magnetic_atom": 0}, {"order": "spins opposed in all of the Cr–Cr pairs at 3.79 Å, none of the Cr–Ni pairs at 3.80 Å and none of the Cr–Cr pairs at 5.37 Å", "energy_meV_per_magnetic_atom": 15.9}, {"order": "spins opposed in none of the Cr–Cr pairs at 3.79 Å, half of the Cr–Ni pairs at 3.80 Å and half of the Cr–Cr pairs at 5.37 Å (0.5 μB on Ni)", "energy_meV_per_magnetic_atom": 93}]}, "structure": {"cell": {"a": 5.368, "c": 3.787}, "sites": [["Cr", "1a", 0, 0, 0], ["Ni", "1c", 0.5, 0.5, 0], ["Ir", "2f", 0, 0.5, 0], ["Ir", "4k", 0.2506, 0.2506, 0.5]], "relaxed_in": "r²SCAN", "starting_structure": "a calculated one from the Alexandria database"}, "ground_state": {"method": "r²SCAN", "program": "dft", "energy_above_hull_meV_per_atom": 40}, "notes_on_the_results": {"notes": ["By their coarse meshes of k-points, the list's energies can be several meV off.", "The polarisation is averaged over about 0.1 eV, and is negative since it favours the minority spin.", "Spins are opposed in all of the Cr–Ni pairs at 3.80 Å and in all at 5.36 Å.", "This is the lowest state found from 12 collinear starts. The list's distances and energies, per Cr or Ni atom, are from rougher runs with fewer k-points, on the structure relaxed from parallel spins. Some spins of a parallel start turned over by themselves, so there is no relaxed parallel state to compare with. The list leaves out further states, from +110 up."]}}